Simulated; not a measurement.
{"formula": "KCdScBr6", "space_group": "P-31c", "property": "spin–orbit splittings at the band edges", "method": {"name": "r²SCAN with spin–orbit coupling", "program": "dft", "known_error": "In our tests on 11 semiconductors with no atom heavier than tellurium, r²SCAN's split-off energies were typically 5% under the measured ones (in Carrier and Wei, arXiv:cond-mat/0403409), while its gaps are usually too narrow, and its spin splittings have had only one test against measurement (Sakano et al., arXiv:1205.3005)."}, "notes": ["The bands, and so the gap, were made self-consistent with spin–orbit coupling, with no atom moved.", "The crystal has an inversion, which with time reversal keeps every level twofold, so no band's spins are split.", "The remaining notes are on the crystal's structure and ground state.", "The gap of a halide in r²SCAN+rVV10 is typically 25 to 35% too narrow, by our tests."], "values": {"r²SCAN_gap_without_the_coupling_eV": 3.4, "r²SCAN_gap_with_the_coupling_eV": 3.28, "valence_top_at": "Γ", "conduction_bottom_at": "Γ", "valence_spin_splitting_meV": 0, "valence_spin_splitting_coefficient_α_eV_Å": 0, "conduction_spin_splitting_meV": 0, "conduction_spin_splitting_coefficient_α_eV_Å": 0}, "structure": {"cell": {"a": 7.017, "c": 13.803}, "sites": [["K", "2b", 0, 0, 0], ["Cd", "2c", "1/3", "2/3", 0.25], ["Sc", "2d", "2/3", "1/3", 0.25], ["Br", "12i", 0.0124, 0.3771, 0.637]], "relaxed_in": "r²SCAN+rVV10", "starting_structure": "a calculated one from the Alexandria database"}, "ground_state": {"method": "r²SCAN+rVV10", "program": "dft", "energy_above_hull_meV_per_atom": 25, "magnetic_order": "none"}, "notes_on_the_results": {"notes": ["Without the coupling, neither edge is a threefold level that lies clear of the other bands, so no split-off energy is given."]}, "run_times": {"this_property": ["r²SCAN single point, 2 runs (18 atoms): 13 s (32 k-points) and 14 s (75 k-points) on 4 vCPUs (Intel Xeon).", "r²SCAN single point with band energies, 2 runs (18 atoms, 32 k-points): 5 s (bands at 28 k-points) and 7 s (bands at 16 k-points) on 16 vCPUs.", "r²SCAN+SOC single point with band energies (18 atoms, 32 k-points, with a search for the band edges over many further k-points): 19 s on 16 vCPUs (Intel Xeon).", "Together these used 10 vCPU-minutes."]}}